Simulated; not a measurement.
{"formula": "Sc2CoGaSe", "space_group": "P4/nmm", "property": "magnetocrystalline anisotropy and orbital moments", "method": {"name": "r²SCAN with spin–orbit coupling, in the projected form, by second variation, summed by tetrahedra", "program": "dft", "known_error": "On 20 ferromagnetic metals in our tests, given their measured structures and orders, it had the measured easy direction for 16 and the anisotropy constant within a factor of two for 10, but another order can reverse its sign. r²SCAN has no unique form for spins that can tilt. On 60 random magnets with small cells, in the DFT code but with smearing, older PAW data and coarser k-meshes, the spin–orbit part in its multicollinear form, which we trust less, differed from the projected form's by a median of 21%, and had the other sign for 6. In the projected form, second variation came within 10% of self-consistent runs for 56 of the 58 of those that had both."}, "notes": ["In the calculated order, spins are opposed in all of the Co–Co pairs at 2.79 Å and in none at 3.94 Å. The real crystal's pattern can be another.", "The anisotropy is for 0 K, and includes the dipolar energy. We haven't tested the orbital moments against measurements.", "The remaining notes are on the crystal's structure and ground state.", "r²SCAN can give a metal moments that are too large, or that the real one lacks, and can choose the wrong order."], "structure": {"origin_choice": 2, "cell": {"a": 3.942, "c": 11.632}, "sites": [["Sc", "2c", 0.25, 0.25, 0.1576], ["Sc", "2c", 0.25, 0.25, 0.6289], ["Co", "2a", 0.75, 0.25, 0], ["Ga", "2c", 0.25, 0.25, 0.8772], ["Se", "2c", 0.25, 0.25, 0.3921]], "relaxed_in": "r²SCAN", "starting_structure": "a calculated one from the Alexandria database"}, "values": {"anisotropy_constant_MJ_per_m3": -0.037, "anisotropy_energy_meV_per_magnetic_atom": -0.021, "easy_plane_at_right_angles_to": "c", "direction_is_clear_of_the_k_point_error": true, "orbital_moments_μB": {"spins along c": {"Co": 0.051}, "spins along a": {"Co": 0.055}}}, "ground_state": {"method": "r²SCAN", "program": "dft", "energy_above_hull_meV_per_atom": 18, "magnetic_order": "antiferromagnetic"}, "notes_on_the_results": {"notes": ["Spin–orbit coupling is added to the collinear state by second variation. In r²SCAN the spin moments within atomic spheres are Co ±1.16 μB.", "The spins lie in the plane at right angles to c. Along c they cost 0.0211 meV per magnetic atom more, so K = −0.0374 MJ/m³, to within about 0.0016 from the k-points and how they are summed.", "In meV per magnetic atom, the energy along a less that along c is made of −0.0267 from spin–orbit coupling in second variation with smearing, −0.0007 from removing the smearing and +0.0064 from the dipolar fields between the atoms (without a sample's shape). Half the change in each element's spin–orbit energy is Sc +0.0071, Co −0.0297, Ga −0.0012, Se −0.0012. That splits what two elements cause together equally between them, and would add up to the first part if second order were exact.", "Orbital moments are means over a site's atoms, projected on orthogonalised (Löwdin) atomic orbitals, in second variation, and positive where parallel to the atom's spin.", "The dipolar part is summed over the spin density of the run without spin–orbit coupling. It leaves out each atom's field on itself, taking an atom to be all the points that lie nearest to it. With touching spheres as the atoms, it would be +0.0055 meV per magnetic atom, in place of +0.0064.", "In its projected form, r²SCAN sees the spin density only along the direction that is being tested, so a tilt of the spins away from that direction has no exchange field.", "The finest k-mesh has 784 points. The directions' energies are summed on it by tetrahedra, which have no smearing but converge more slowly with the k-mesh. The density, the spin and orbital moments and the elements' shares have a Gaussian smearing of 0.1 eV. The PAW data and the cutoff, of 561 eV, are the defaults of the DFT code."]}, "run_times": {"this_property": ["r²SCAN single point (20 atoms, 98 k-points, spin-polarised): 33 s on 8 vCPUs (Intel Xeon).", "NumPy and SciPy, dipolar sum over the spin density: 10 s on 8 vCPUs (Intel Xeon).", "r²SCAN single point with force-theorem magnetic anisotropy, continued from the converged state, 2 runs (20 atoms, 98 k-points, spin-polarised): 2.6 min and 4.8 min (784-point k-mesh for the non-self-consistent bands) on 8 vCPUs (Intel Xeon).", "Together these used 65 vCPU-minutes."]}}